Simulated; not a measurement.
{"formula": "Ti2SnC", "space_group": "P6_3/mmc", "property": "relaxed structure and ground state", "method": {"name": "MS2", "program": "VASP 6.6.1", "in_general": "The crystal is relaxed with density functional theory in VASP, a plane-wave PAW code, using MS2, a meta-GGA functional, with spin. DFT starts from a learned potential's guess (PET-MAD or PET-OMat) where that lies near the starting structure, and from the starting structure too where the guess goes far. A few collinear magnetic orders are tried wherever a moment survives, and the relaxation keeps the starting symmetry unless such an order lowers it. All this is at 0 K, for perfectly ordered crystals, without zero-point energy, spin–orbit coupling, a Hubbard U or long-range dispersion forces. VASP gives the energies, forces and stresses, and our own optimiser moves the atoms and the cell, with the stress corrected for the finite cutoff. In our tests, runs on one structure settled in states up to 0.17 eV per atom apart, and volumes were up to 8% too small."}, "values": {"volume_Å3_per_atom": 14.71, "density_g_per_cm3": 6.39, "formation_energy_eV_per_atom": -0.801, "band_gap_eV": 0.0, "magnetic_order": "none"}, "structure": {"cell": {"a": 3.153, "c": 13.669}, "sites": [["Ti", "4f", "1/3", "2/3", 0.5814], ["Sn", "2c", "1/3", "2/3", 0.25], ["C", "2a", 0, 0, 0]], "relaxed_in": "MS2", "starting_structure": "a calculated one from the Materials Project", "before_relaxation": {"space_group": "P6_3/mmc", "cell": {"a": 3.17, "c": 13.695}, "sites": [["Ti", "4f", "1/3", "2/3", 0.5813], ["Sn", "2c", "1/3", "2/3", 0.25], ["C", "2a", 0, 0, 0]]}}, "notes_on_the_results": {"notes": ["Relaxed Ti₂SnC: space group P6_3/mmc, 8 atoms in the primitive cell, 14.71 Å³ per atom, 6.39 g/cm³", "Neighbours: Ti has 3 C at 2.13 Å, 9 Ti (3 at 2.88 and 6 at 3.15 Å) and 3 Sn at 2.94 Å. Sn has 6 Ti at 2.94 Å and 6 Sn at 3.15 Å [anticuboctahedron]. C has 6 Ti at 2.13 Å [CTi₆ octahedron, angles 85 to 95°].", "Formation energy: −0.801 eV per atom, from hcp Ti (space group P6_3/mmc), white Sn (space group I4_1/amd; MS2 puts this form 43 meV per atom lower than grey Sn) and graphite (space group P6_3/mmc).", "Magnetism: no moments. No lower state came from starting with parallel spins.", "Band gap (MS2): none, so it is a metal. The density of states at the Fermi level, averaged over about 0.1 eV, is 0.40 per eV per atom."]}, "run_times": {"this_calculation": ["VASP, MS2 single point, 4 runs (8 atoms): from 1.7 min (72 k-points, spin-polarised, light settings) to 4.1 min (507 k-points) on 4 vCPUs (AMD EPYC), summing to 12 min.", "The learned potential PET-OMat, finite-difference Hessian to precondition DFT's relaxation, 2 runs (8 atoms): 9 to 11 s each on 4 vCPUs (AMD EPYC).", "VASP, MS2 relaxation, 2 runs (8 atoms, 3 steps): 2.9 min (300 k-points) and 4.8 min (507 k-points) on 16 vCPUs (AMD EPYC).", "VASP, MS2 single point with band energies (8 atoms, 441 k-points, bands at 114 k-points): 14 min on 4 vCPUs (AMD EPYC).", "Together these used 3.9 vCPU-hours."]}}